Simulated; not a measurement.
{"formula": "NdB3O6", "space_group": "C2/c", "property": "point defect", "of": {"defect": "interstitial Nd"}, "method": {"name": "HSE06 supercell at one k-point, with the atoms held where r²SCAN left them after a search in PBEsol, and corrected for its size, with the 4f electrons of Nd held in the core, as many as Nd³⁺ has", "program": "VASP 6.6.1, with our DFT code for the band gap and the permittivities, and pydefect 0.10.1 for the correction", "known_error": "This sort of defect wasn't checked systematically, but donors' levels deeper than 0.1 eV were 0.3 eV from measured ones on average, and anion vacancies' 0.5 eV; any level at which the 4f shell of Nd gains or loses an electron is missing, and so is any charge that needs one."}, "notes": ["Charges from +3 to −3 were calculated, in a supercell of 80 atoms whose images lie 9.8 Å apart. There, at one mean-value k-point, away from Γ, VASP relaxed 16 defect structures with PBEsol, and then, with r²SCAN, the best at each charge that the defect held. A relaxation stops, often at its first step in the second functional, once it is predicted to gain under 4 meV more in the first or 8 meV in the second, and that gain is counted. One that runs out of steps may have up to 50 meV left. The size correction (after Kumagai and Oba) uses a static permittivity of 7.7 to 8.6 by axis.", "Each charge's spin was chosen at a k-point that splits degenerate levels, and in PBEsol unless another came close there, so a higher one may be the true one. Only its likeliest places were calculated, so a lower one may have been missed. Only the nearest neighbours are listed, so longer bonds may be left out.", "The remaining notes are on the crystal's structure and ground state.", "A real form can lie above another if it is made at high pressure or temperature. DFT can also misrank two forms, as r²SCAN puts rutile above anatase, and hcp Co above bcc.", "Nd is calculated as trivalent, with its 4f electrons held in the core, so their moment and levels are left out. Its PAW file is pslibrary's, regenerated with an added f projector that was set by agreement with VASP.", "The gap in r²SCAN is usually too narrow, but the 4f levels that are left out, above all Pr's and Tb's, can really lie inside a wide gap, and make the real one narrower still."], "caution": "Some of these results are doubtful; see the notes after them.", "structure": {"cell": {"a": 9.8, "b": 8.102, "c": 6.37, "beta": 126.56}, "sites": [["Nd", "4e", 0, 0.1984, 0.25], ["B", "4e", 0, 0.7791, 0.25], ["B", "8f", 0.2254, 0.433, 0.0839], ["O", "8f", 0.1022, 0.3123, 0.9926], ["O", "8f", 0.1056, 0.1118, 0.712], ["O", "8f", 0.2006, 0.4121, 0.5009]], "relaxed_in": "r²SCAN", "starting_structure": "a measured one from the Crystallography Open Database"}, "values": {"host_band_gap_eV": 7.38, "stable_charges": null, "transition_levels": [{"charges": "+3/+2", "above_valence_band_eV": 4.11, "below_conduction_band_eV": 3.27}, {"charges": "+2/0", "above_valence_band_eV": null, "below_conduction_band_eV": null}, {"charges": "0/-1", "above_valence_band_eV": 6.2, "below_conduction_band_eV": 1.18}, {"charges": "-1/-2", "above_valence_band_eV": 6.33, "below_conduction_band_eV": 1.05}]}, "ground_state": {"method": "r²SCAN", "program": "our DFT code", "energy_above_hull_meV_per_atom": 11, "magnetic_order_without_4f_moments": "none"}, "notes_on_the_results": {"notes": ["VASP then ran HSE06 on six of the defect's structures and on the perfect cell, with the atoms held. Those are the states that were stable in r²SCAN or might become so, and the hybrid hasn't tested any other charge. The valence-band top is the perfect cell's highest level, moved by r²SCAN's step from its k-point to the true top, and the gap of 7.4 eV is HSE06's by our DFT code. The 4f electrons of Nd are held in the core, so any band edge, level or trapping that they would bring is left out.", "The study in r²SCAN has these doubts. The closed shell at a charge of +1 came out unstable beside a stable open one, from whose structure it wasn't started. So a lower form or spin of it may have been missed, and its energy and levels aren't settled. The hybrid ran only on its structures, so a level beside a charge of +1 isn't settled here either.", "As the Fermi level rises through the gap, the defect's charge seems to go from +3 to +2, then 0, then −1, then −2. (+3/+2) lies 4.11 eV above the valence-band top and 3.27 eV below the conduction-band bottom. (+2/0) isn't settled, and came out 4.40 eV above the valence-band top and 2.98 eV below the conduction-band bottom. It takes more than one electron at once (negative U), and there the charge +1 lies 0.79 eV higher. (0/−1) lies 6.20 eV above the valence-band top and 1.18 eV below the conduction-band bottom. (−1/−2) lies 6.33 eV above the valence-band top and 1.05 eV below the conduction-band bottom.", "Counting from the valence-band top, the study from r²SCAN's energies, in the same gap, has (+3/+2) at 4.15 eV; (+2/0) at 4.44 eV; (0/−1) at 6.17 eV; (−1/−2) at 6.26 eV. Not all of that study's levels are settled.", "At a charge of +3, it has 8 O at 2.24 to 2.63 Å and 3 B at 2.57 to 2.62 Å, and one O atom has moved 1.0 Å away from it. At a charge of +2, with one unpaired electron and 90% of the atoms' spin on two Nd, it has 8 O at 2.40 to 2.56 Å and 3 B at 2.59 to 2.71 Å, and one O atom has moved 1.1 Å away from it. At a charge of 0, with one unpaired electron and 88% of the atoms' spin on two Nd, it has 6 O at 2.21 to 2.50 Å and 1 B at 2.65 Å, and one B atom has moved 1.1 Å away from it. At a charge of −1, it has 7 O at 2.25 to 2.63 Å and 2 B at 2.64 to 2.69 Å, and 2 B atoms have moved 0.9 to 1.1 Å away from it. At a charge of −2, with one unpaired electron and 71% of the atoms' spin on two Nd, it has 7 O at 2.31 to 2.81 Å and 2 B at 2.52 to 2.61 Å, and one O atom has moved 1.5 Å off its site.", "The charge −1 is stable by only 0.06 eV, which is within this method's error, so it may not be stable at all. In the study in r²SCAN, the last electron at a charge of −1 and −2 is bound hardly more deeply, if at all, than one that traps itself in the perfect crystal, which gains 1.26 eV with its self-interaction avoided. So it may belong or pass to the host, and those charges may not be stable. HSE06 often makes so wide a gap too narrow, by a few tenths of an eV or, in the widest, by over 2 eV, so levels may lie further from one edge or both than is given, and one just inside the true gap may be missed.", "The remaining notes are on the crystal's structure and ground state.", "The crystal lies 11 meV per atom above another structure of this formula, one from the Materials Project in space group Pnma."]}, "run_times": {"this_property": ["Our DFT code, r²SCAN single point (20 atoms, 48 k-points): 6 s on 4 vCPUs (AMD EPYC).", "Our DFT code, HSE06 single point with band energies (20 atoms, 3×3×3 k-mesh, bands at 5 k-points): 58 s on 16 vCPUs (AMD EPYC).", "Our DFT code, r²SCAN single point with band energies (20 atoms, 100 k-points, bands at 4 k-points): 16 s on 4 vCPUs (AMD EPYC).", "Our DFT code, r²SCAN DFPT Γ-point phonons, permittivity and Born charges with their ground state (20 atoms, 48 k-points): 4.6 min on 16 vCPUs (AMD EPYC).", "pydefect, finite-size charge corrections, 27 runs: 1 to 3 s each on 4 vCPUs, summing to 53 s.", "Its runs, timed or not, include those on the perfect crystal, and the semilocal search for the defect's structures."]}}